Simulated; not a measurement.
{"formula": "TiCo6As4", "space_group": "P-6m2", "property": "electric field gradients and quadrupole couplings", "method": {"name": "r²SCAN", "program": "dft", "known_error": "In our tests on 74 crystals, none a known magnet or with a U, 83 quadrupole couplings lay typically 10% from the measured ones, but small ones can be far off, and in four salts with nearly degenerate d orbitals Fe's Mössbauer splittings were mostly 1.6 to 3 times too large."}, "notes": ["The gradients are for atoms at rest. Vzz is the tensor's principal value of largest size. A coupling is the size of eQVzz/h, for the isotope's tabulated quadrupole moment Q (Stone, IAEA, INDC(NDS)-0833, 2021). A site's number counts its element's sites in the structure's order.", "The gradients are those of the magnetic state, whose order, uneven filling of the orbitals or slight distortion can give a site a gradient or an asymmetry that the structure's symmetry forbids. Where it makes a site's atoms differ, the largest is given. An NQR line leaves out the hyperfine field of that order, which would split it.", "The remaining notes are on the crystal's structure and ground state.", "r²SCAN puts the magnetic metals Cr, Fe and Co too low in energy beside many of their compounds, so one that has been made can seem unstable, most of all where that element is among its competing phases.", "r²SCAN can give a metal moments that are too large, or that the real one lacks, and can choose the wrong order."], "caution": "Some of these results are doubtful; see the notes after them.", "structure": {"cell": {"a": 6.755, "c": 3.508}, "sites": [["Ti", "1a", 0, 0, 0], ["Co", "3j", 0.5353, 0.4647, 0], ["Co", "3k", 0.2, 0.8, 0.5], ["As", "1c", "1/3", "2/3", 0], ["As", "3k", 0.8172, 0.1828, 0.5]], "relaxed_in": "r²SCAN", "starting_structure": "a calculated one from the Alexandria database"}, "values": {"sites": {"Ti": {"Vzz_1e21_V_per_m2": -0.27, "asymmetry": 0.0, "isotope": "49Ti", "quadrupole_coupling_size_MHz": 1.63, "highest_NQR_line_MHz": 0.349}, "Co1": {"Vzz_1e21_V_per_m2": 2.64, "asymmetry": 0.82, "isotope": "59Co", "quadrupole_coupling_size_MHz": 26.8, "highest_NQR_line_MHz": 5.33}, "Co2": {"Vzz_1e21_V_per_m2": 1.71, "asymmetry": 0.9, "isotope": "59Co", "quadrupole_coupling_size_MHz": 17.4, "highest_NQR_line_MHz": 3.4}, "As1": {"Vzz_1e21_V_per_m2": -1.84, "asymmetry": 0.0, "Vzz_axis": "along c", "isotope": "75As", "quadrupole_coupling_size_MHz": 13.8, "highest_NQR_line_MHz": 6.91}, "As2": {"Vzz_1e21_V_per_m2": 6.78, "asymmetry": 0.75, "Vzz_axis": "at right angles to c", "isotope": "75As", "quadrupole_coupling_size_MHz": 51.0, "highest_NQR_line_MHz": 27.8}}}, "ground_state": {"method": "r²SCAN", "program": "dft", "energy_above_hull_meV_per_atom": 124, "magnetic_order": "ferromagnetic"}, "notes_on_the_results": {"notes": ["By Löwdin's projections, As1's p orbital along the axis of Vzz holds 1.30 electrons, and the two across it 1.30 each on average; As2's p orbital along the axis of Vzz holds 1.21 electrons, and the two across it 1.30 each on average. These counts move charge from anions to cations, so they compare only between sites with like neighbours, and to about 0.03 electron. In our tests an imbalance of under 0.2 electron followed the gradient poorly.", "At Ti, Co1 and Co2, a coarser mesh of k-points may change the gradient by up to a quarter, or by 0.04 × 10²¹ V/m² where it is small.", "Where the asymmetry is near 1, Vzz's sign and axis say little."]}, "run_times": {"this_property": ["r²SCAN single point with electric field gradients, 2 runs (11 atoms, spin-polarised): 72 s (896 k-points) and 2.3 min (1,800 k-points) on 16 vCPUs (Intel Xeon).", "r²SCAN single point (11 atoms, 896 k-points, spin-polarised): 2.0 min on 16 vCPUs (Intel Xeon).", "Together these used 88 vCPU-minutes."]}}